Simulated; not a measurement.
{"formula": "Pt2NiAl", "space_group": "Cmmm", "property": "electric field gradients and quadrupole couplings", "method": {"name": "r²SCAN", "program": "our DFT code", "known_error": "These runs use our DFT code's usual PAW data, as the ground state did."}, "notes": ["The gradients are for atoms at rest. Vzz is the tensor's principal value of largest size. A coupling is the size of eQVzz/h, for the isotope's tabulated quadrupole moment Q (Stone, IAEA, INDC(NDS)-0833, 2021).", "Spin–orbit coupling is left out, which can move the gradients at and beside Pt. In our tests it moved some heavy elements' by next to nothing, and Bi's in Bi₂Se₃ by over half.", "We haven't compared a gradient at Pt with measurement, so the known error doesn't cover it.", "The gradients are those of the magnetic state, whose order, uneven filling of the orbitals or slight distortion can give a site a gradient or an asymmetry that the structure's symmetry forbids. Where it makes a site's atoms differ, the largest is given. An NQR line leaves out the hyperfine field of that order, which would split it.", "The remaining notes are on the crystal's structure and ground state.", "r²SCAN can give a metal moments that are too large, or that the real one lacks, and can choose the wrong order."], "caution": "Some of these results are doubtful; see the notes after them.", "structure": {"cell": {"a": 5.519, "b": 6.965, "c": 2.826}, "sites": [["Pt", "4e", 0.25, 0.25, 0], ["Ni", "2c", 0.5, 0, 0.5], ["Al", "2d", 0, 0, 0.5]], "relaxed_in": "r²SCAN", "starting_structure": "a calculated one from the Alexandria database"}, "values": {"sites": {"Pt": {"Vzz_1e21_V_per_m2": 15.9, "asymmetry": 0.47, "Vzz_axis": "at 38° to its shortest bond (to Al)"}, "Ni": {"Vzz_1e21_V_per_m2": 1.53, "asymmetry": 0.27, "isotope": "61Ni", "quadrupole_coupling_size_MHz": 5.98, "highest_NQR_line_MHz": 3.03}, "Al": {"Vzz_1e21_V_per_m2": -0.78, "asymmetry": 0.64, "isotope": "27Al", "quadrupole_coupling_size_MHz": 2.76, "highest_NQR_line_MHz": 0.776}}}, "ground_state": {"method": "r²SCAN", "program": "our DFT code", "energy_above_hull_meV_per_atom": 45, "magnetic_order": "ferromagnetic", "kind_of_order_is_decided_in_this_method": false}, "notes_on_the_results": {"notes": ["By Löwdin's projections in our DFT code, Pt's d orbitals hold 9.05 electrons, and dxy + dx²−y² − (dxz + dyz)/2 − dz² is −0.02, with z along the axis of Vzz. These counts move charge from anions to cations, so they compare only between sites with like neighbours, and to about 0.03 electron. A positive imbalance makes Vzz more positive, but uneven p orbitals, which aren't counted, often outweigh it.", "The gradient at Pt is what is left of large parts that cancel.", "The gradient at Ni is less sure than the known error says. In our repeats of gradients over 0.3 × 10²¹ V/m² that passed our other checks, our DFT code's and VASP's sizes differed by over a quarter at 17 of 48 sites of Ni, against 4% of the sites of most other elements.", "At Ni and Al, a coarser mesh of k-points may change the gradient by up to a quarter, or by 0.04 × 10²¹ V/m² where it is small.", "The remaining notes are on the crystal's structure and ground state.", "The crystal lies 45 meV per atom above another structure of this formula, one from Alexandria in space group P4/mmm.", "The magnetic order is undecided, since the lowest states are too close to rank with confidence."]}, "run_times": {"this_property": ["Our DFT code, r²SCAN single point with electric field gradients (4 atoms, 18,400 k-points, spin-polarised): 2.2 min on 16 vCPUs (Intel Xeon).", "Our DFT code, r²SCAN single point with electric field gradients on a coarser k-mesh as a check (4 atoms, 7,200 k-points, spin-polarised): 2.0 min on 16 vCPUs (Intel Xeon).", "Our DFT code, r²SCAN single point (4 atoms, 4,608 k-points, spin-polarised): 53 s on 16 vCPUs (Intel Xeon).", "Together these used 81 vCPU-minutes."]}}